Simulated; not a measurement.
{"formula": "SbPS4", "space_group": "P-1", "property": "point defect", "of": {"defect": "S vacancy", "site": ["S", "2i", 0.1953, 0.8671, 0.7469]}, "method": {"name": "HSE06 supercell at one k-point, with the atoms held where r²SCAN+rVV10 left them after a search in PBEsol, and corrected for its size", "program": "VASP 6.6.1, with our DFT code for the band gap and the permittivities, and pydefect 0.10.1 for the correction", "known_error": "Seven anion vacancies' levels were 0.5 eV from measured ones on average."}, "notes": ["Only the nearest neighbours are listed, so longer bonds may be left out.", "The remaining notes are on the crystal's structure and ground state.", "The gap in r²SCAN+rVV10 is typically 20 to 30% too narrow, by our tests."], "caution": "Some of these results are doubtful; see the notes after them.", "values": {"host_band_gap_eV": 2.75, "stable_charges": [2, 0, -1, -2], "further_charges_may_be_stable": true, "transition_levels": [{"charges": "+2/0", "above_valence_band_eV": 0.59, "below_conduction_band_eV": 2.15}, {"charges": "0/-1", "above_valence_band_eV": 2.26, "below_conduction_band_eV": 0.48}, {"charges": "-1/-2", "above_valence_band_eV": 2.63, "below_conduction_band_eV": 0.12}]}, "structure": {"cell": {"a": 6.322, "b": 13.014, "c": 22.477, "alpha": 89.91, "beta": 90.07, "gamma": 93.39}, "sites": [["Sb", "2i", 0.085, 0.4965, 0.3203], ["Sb", "2i", 0.1194, 0.773, 0.0878], ["Sb", "2i", 0.1436, 0.9837, 0.342], ["Sb", "2i", 0.3522, 0.9945, 0.8212], ["Sb", "2i", 0.385, 0.2706, 0.5869], ["Sb", "2i", 0.4142, 0.4834, 0.8418], ["P", "2i", 0.066, 0.4323, 0.1751], ["P", "2i", 0.114, 0.7965, 0.4467], ["P", "2i", 0.1411, 0.023, 0.1287], ["P", "2i", 0.3572, 0.9337, 0.6752], ["P", "2i", 0.3999, 0.2946, 0.9451], ["P", "2i", 0.4267, 0.5197, 0.6295], ["S", "2i", 0.0066, 0.5787, 0.1997], ["S", "2i", 0.0317, 0.76, 0.3612], ["S", "2i", 0.0502, 0.9126, 0.1895], ["S", "2i", 0.1194, 0.9032, 0.8997], ["S", "2i", 0.1548, 0.1983, 0.5022], ["S", "2i", 0.1578, 0.9253, 0.6037], ["S", "2i", 0.189, 0.1911, 0.9845], ["S", "2i", 0.2133, 0.6468, 0.8476], ["S", "2i", 0.2424, 0.6308, 0.6615], ["S", "2i", 0.1953, 0.8671, 0.7469], ["S", "2i", 0.2645, 0.4458, 0.5601], ["S", "2i", 0.2671, 0.4364, 0.943], ["S", "2i", 0.211, 0.3665, 0.2474], ["S", "2i", 0.282, 0.938, 0.4431], ["S", "2i", 0.2838, 0.9471, 0.0599], ["S", "2i", 0.2626, 0.424, 0.1036], ["S", "2i", 0.301, 0.6949, 0.4873], ["S", "2i", 0.2962, 0.4068, 0.3998], ["S", "2i", 0.3539, 0.1345, 0.1595], ["S", "2i", 0.3331, 0.7017, 0.0025], ["S", "2i", 0.3852, 0.1469, 0.348], ["S", "2i", 0.4526, 0.0795, 0.7004], ["S", "2i", 0.4726, 0.2599, 0.8594], ["S", "2i", 0.4906, 0.409, 0.6901]], "relaxed_in": "r²SCAN+rVV10", "starting_structure": "a measured one from the Crystallography Open Database"}, "ground_state": {"method": "r²SCAN+rVV10", "program": "our DFT code", "energy_above_hull_meV_per_atom": 0, "magnetic_order": "none"}, "notes_on_the_results": {"notes": ["Charges from +2 to −2 were calculated, in a supercell of 144 atoms whose images lie 12.6 Å apart. There, at one mean-value k-point, away from Γ, VASP relaxed twelve defect structures with PBEsol, and then, with r²SCAN+rVV10, the best at each charge that the defect held. A relaxation stops, often at its first step in the second functional, once it is predicted to gain under 4 meV more in the first or 8 meV in the second, and that gain is counted. One that runs out of steps may have up to 50 meV left. The size correction (after Kumagai and Oba) uses a static permittivity of 7 to 22 by axis. Of three sites it is on the one that is lowest at a charge of +2, by 0.23 and 0.41 eV in PBEsol. Its other charges were started only there, and on another site its levels may differ. Of the 24 sites that S has, only three were calculated.", "VASP then ran HSE06 on five of the defect's structures and on the perfect cell, with the atoms held. Those are the states that were stable in r²SCAN or might become so, and the hybrid hasn't tested any other charge. The valence-band top is the perfect cell's highest level, moved by r²SCAN's step from its k-point to the true top, and the gap of 2.7 eV is HSE06's by our DFT code. These values leave out spin–orbit coupling, which narrows the ground state's gap by 0.04 eV.", "As the Fermi level rises through the gap, the defect's charge goes from +2 to 0, then −1, then −2. (+2/0) lies 0.59 eV above the valence-band top and 2.15 eV below the conduction-band bottom. It takes more than one electron at once (negative U), and there the charge +1 lies 0.40 eV higher. (0/−1) lies 2.26 eV above the valence-band top and 0.48 eV below the conduction-band bottom. (−1/−2) lies 2.63 eV above the valence-band top and 0.12 eV below the conduction-band bottom.", "Counting from the valence-band top, the study from r²SCAN+rVV10's energies, in the same gap, has (+2/0) at 0.63 eV; (0/−1) at 2.08 eV; (−1/−2) at 2.49 eV.", "At a charge of +2, one Sb atom nearby moves 1.3 Å away from the site, and then has 5 S at 2.52 to 2.93 Å. At a charge of 0, one S atom nearby moves 1.1 Å, to lie between two empty sites, and then has 1 P at 2.05 Å and 1 Sb at 2.59 Å, while one other S atom moves 0.6 Å towards the site. At a charge of −1, with one unpaired electron and 69% of the atoms' spin on one Sb, its nearest P (at first 2.07 Å away) moves about 0.35 Å inwards, and its nearest Sb (at first 2.52 Å away) moves about 0.05 Å outwards. At a charge of −2, its nearest P (at first 2.07 Å away) moves about 0.3 Å inwards, and its nearest Sb (at first 2.52 Å away) moves about 0.2 Å inwards.", "That near the conduction-band bottom, and at so high a charge, (−1/−2) may not lie in the gap at all, given the error of the correction for the cell's size.", "The study in r²SCAN has these doubts, which the hybrid hasn't tested. With the Fermi level at the conduction-band bottom, Sb on S's site and a distant vacancy of Sb together cost 1.9 eV less, so there this vacancy may turn into such a pair.", "In the study in r²SCAN, the last electron at a charge of −2 is bound hardly more deeply, if at all, than one that traps itself in the perfect crystal, which gains 0.27 eV with its self-interaction avoided. So it may belong or pass to the host, and that charge may not be stable. HSE06 often makes so wide a gap too narrow, by a few tenths of an eV or, in the widest, by over 2 eV, so levels may lie further from one edge or both than is given, and one just inside the true gap may be missed."]}, "run_times": {"this_property": ["Our DFT code, r²SCAN single point, 2 runs (72 atoms): 3 s (6 k-points) and 3 s (24 k-points) on one H100 GPU.", "Our DFT code, r²SCAN single point with band energies, 3 runs (72 atoms, 6 k-points): from 24 s (bands at 14 k-points) to 55 s (bands at 32 k-points) on 16 vCPUs (AMD EPYC), summing to 2.2 min.", "Our DFT code, r²SCAN single point with band energies (72 atoms, 12 k-points, bands at 4 k-points): 4 s on one H100 GPU.", "Our DFT code, HSE06 single point (72 atoms, 4 k-points): 5.5 min on 32 vCPUs (AMD EPYC).", "Our DFT code, r²SCAN DFPT Γ-point phonons, permittivity and Born charges with their ground state (72 atoms, 8 k-points, further k-points of its own for the field's response): 53 min on 16 vCPUs (Intel Xeon).", "pydefect, finite-size charge corrections, 19 runs: 2 to 4 s each on 4 vCPUs, summing to 54 s.", "Its runs, timed or not, include those on the perfect crystal, and the semilocal search for the defect's structures."]}}